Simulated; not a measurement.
{"formula": "C11H9ClN4OS2", "space_group": "P-1", "property": "electric field gradients and quadrupole couplings", "method": {"name": "r²SCAN+rVV10", "program": "dft", "known_error": "In our tests on 74 crystals, 83 quadrupole couplings of various elements lay typically 10% from the measured ones, and within 25% four times in five, though small ones can be far off."}, "notes": ["The gradients are for atoms at rest. Vzz is the tensor's principal value of largest size. A coupling is the size of eQVzz/h, for the isotope's tabulated quadrupole moment Q (Stone, IAEA, INDC(NDS)-0833, 2021). A site's number counts its element's sites in the structure's order.", "Our tests had no ²H, and no ¹⁴N in a molecule. Where water or a CH₃, NH₃ or NH₄ group turns, a measured coupling is an average, and can be far smaller.", "The remaining notes are on the crystal's structure and ground state.", "In a crystal of molecules, the gap in r²SCAN+rVV10 was typically 35 to 45% narrower than by G₀W₀ in our tests."], "values": {"sites": {"C1": {"Vzz_1e21_V_per_m2": -1.43, "asymmetry": 0.1}, "C2": {"Vzz_1e21_V_per_m2": 2.74, "asymmetry": 0.32}, "C3": {"Vzz_1e21_V_per_m2": 3.39, "asymmetry": 0.1}, "C4": {"Vzz_1e21_V_per_m2": 2.91, "asymmetry": 0.12}, "C5": {"Vzz_1e21_V_per_m2": 2.66, "asymmetry": 0.31}, "C6": {"Vzz_1e21_V_per_m2": 3.01, "asymmetry": 0.27}, "C7": {"Vzz_1e21_V_per_m2": -3.56, "asymmetry": 0.79}, "C8": {"Vzz_1e21_V_per_m2": 1.93, "asymmetry": 0.38}, "C9": {"Vzz_1e21_V_per_m2": 3.3, "asymmetry": 0.42}, "C10": {"Vzz_1e21_V_per_m2": 2.57, "asymmetry": 0.37}, "C11": {"Vzz_1e21_V_per_m2": -2.77, "asymmetry": 0.06}, "H1": {"Vzz_1e21_V_per_m2": 2.74, "asymmetry": 0.03, "isotope": "2H", "quadrupole_coupling_size_MHz": 0.189, "highest_NQR_line_MHz": 0.143}, "H2": {"Vzz_1e21_V_per_m2": 2.9, "asymmetry": 0.04, "isotope": "2H", "quadrupole_coupling_size_MHz": 0.201, "highest_NQR_line_MHz": 0.152}, "H3": {"Vzz_1e21_V_per_m2": 2.88, "asymmetry": 0.06, "isotope": "2H", "quadrupole_coupling_size_MHz": 0.199, "highest_NQR_line_MHz": 0.152}, "H4": {"Vzz_1e21_V_per_m2": 2.75, "asymmetry": 0.04, "isotope": "2H", "quadrupole_coupling_size_MHz": 0.19, "highest_NQR_line_MHz": 0.144}, "H5": {"Vzz_1e21_V_per_m2": 2.84, "asymmetry": 0.06, "isotope": "2H", "quadrupole_coupling_size_MHz": 0.196, "highest_NQR_line_MHz": 0.15}, "H6": {"Vzz_1e21_V_per_m2": 2.89, "asymmetry": 0.06, "isotope": "2H", "quadrupole_coupling_size_MHz": 0.2, "highest_NQR_line_MHz": 0.152}, "H7": {"Vzz_1e21_V_per_m2": 2.66, "asymmetry": 0.09, "isotope": "2H", "quadrupole_coupling_size_MHz": 0.184, "highest_NQR_line_MHz": 0.142}, "H8": {"Vzz_1e21_V_per_m2": 2.52, "asymmetry": 0.25, "isotope": "2H", "quadrupole_coupling_size_MHz": 0.174, "highest_NQR_line_MHz": 0.141}, "H9": {"Vzz_1e21_V_per_m2": 2.83, "asymmetry": 0.06, "isotope": "2H", "quadrupole_coupling_size_MHz": 0.196, "highest_NQR_line_MHz": 0.15}, "O": {"Vzz_1e21_V_per_m2": -13.5, "asymmetry": 0.43, "isotope": "17O", "quadrupole_coupling_size_MHz": 8.37, "highest_NQR_line_MHz": 2.43}, "N1": {"Vzz_1e21_V_per_m2": -8.56, "asymmetry": 0.64, "isotope": "14N", "quadrupole_coupling_size_MHz": 4.23, "highest_NQR_line_MHz": 3.85}, "N2": {"Vzz_1e21_V_per_m2": -10.6, "asymmetry": 0.39, "isotope": "14N", "quadrupole_coupling_size_MHz": 5.25, "highest_NQR_line_MHz": 4.45}, "N3": {"Vzz_1e21_V_per_m2": -9.29, "asymmetry": 0.33, "isotope": "14N", "quadrupole_coupling_size_MHz": 4.59, "highest_NQR_line_MHz": 3.82}, "N4": {"Vzz_1e21_V_per_m2": -7.67, "asymmetry": 0.76, "isotope": "14N", "quadrupole_coupling_size_MHz": 3.79, "highest_NQR_line_MHz": 3.56}, "S1": {"Vzz_1e21_V_per_m2": -24.0, "asymmetry": 0.8, "isotope": "33S", "quadrupole_coupling_size_MHz": 40.3, "highest_NQR_line_MHz": 22.2}, "S2": {"Vzz_1e21_V_per_m2": 15.3, "asymmetry": 0.58, "isotope": "33S", "quadrupole_coupling_size_MHz": 25.6, "highest_NQR_line_MHz": 13.5}, "Cl": {"Vzz_1e21_V_per_m2": 34.5, "asymmetry": 0.14, "Vzz_axis": "towards a neighbouring C", "isotope": "35Cl", "quadrupole_coupling_size_MHz": 68.2, "highest_NQR_line_MHz": 34.2}}}, "structure": {"cell": {"a": 7.341, "b": 8.59, "c": 11.189, "alpha": 69.69, "beta": 87, "gamma": 75.88}, "sites": [["C", "2i", 0.1173, 0.3633, 0.38], ["C", "2i", 0.1299, 0.8079, 0.4886], ["C", "2i", 0.2042, 0.0793, 0.8051], ["C", "2i", 0.2016, 0.9377, 0.9136], ["C", "2i", 0.2478, 0.2228, 0.8154], ["C", "2i", 0.2414, 0.9407, 0.0321], ["C", "2i", 0.2894, 0.2232, 0.9347], ["C", "2i", 0.2862, 0.0833, 0.0459], ["C", "2i", 0.2876, 0.8887, 0.4952], ["C", "2i", 0.3358, 0.0806, 0.1707], ["C", "2i", 0.381, 0.4809, 0.3702], ["H", "2i", 0.008, 0.9046, 0.436], ["H", "2i", 0.1766, 0.0787, 0.7114], ["H", "2i", 0.1689, 0.8254, 0.905], ["H", "2i", 0.1708, 0.7164, 0.439], ["H", "2i", 0.2504, 0.3325, 0.7307], ["H", "2i", 0.2405, 0.8318, 0.1177], ["H", "2i", 0.4192, 0.1676, 0.1754], ["H", "2i", 0.4604, 0.0325, 0.3858], ["H", "2i", 0.4964, 0.543, 0.3482], ["O", "2i", 0.3501, 0.8806, 0.5984], ["N", "2i", 0.1871, 0.3355, 0.4931], ["N", "2i", 0.2857, 0.9751, 0.2722], ["N", "2i", 0.3379, 0.4041, 0.4864], ["N", "2i", 0.3534, 0.9738, 0.3836], ["S", "2i", 0.0739, 0.7028, 0.6516], ["S", "2i", 0.237, 0.477, 0.2552], ["Cl", "2i", 0.3479, 0.404, 0.9439]], "relaxed_in": "r²SCAN+rVV10", "starting_structure": "a measured one from the Crystallography Open Database"}, "ground_state": {"method": "r²SCAN+rVV10", "program": "dft", "energy_above_hull_meV_per_atom": 331, "magnetic_order": "none"}, "notes_on_the_results": {"notes": ["By Löwdin's projections, Cl's p orbital along the axis of Vzz holds 1.29 electrons, and the two across it 1.94 each on average. These counts move charge from anions to cations, so they compare only between sites with like neighbours, and to about 0.03 electron. In our tests such counts followed large changes of a gradient, but not always those of about 10%.", "The remaining notes are on the crystal's structure and ground state.", "Its volume ends 6% smaller than in the measured structure from which it began. The calculation leaves out thermal and zero-point expansion."]}, "run_times": {"this_property": ["r²SCAN+rVV10 single point with electric field gradients (56 atoms, 72 k-points): 30 s on 16 vCPUs (AMD EPYC).", "r²SCAN+rVV10 single point (56 atoms, 72 k-points): 43 s on 16 vCPUs (AMD EPYC).", "Together these used 19 vCPU-minutes."]}}